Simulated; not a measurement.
{"formula": "CdTe", "space_group": "F-43m", "property": "a dopant's or impurity's charge states, levels and formation energy", "of": {"defect": "interstitial Si"}, "series": ["Guests between the atoms in CdTe (F-43m)", "Si between the atoms in different crystals"], "results": {"r²SCAN+rVV10": {"method": {"name": "r²SCAN+rVV10 supercell at one k-point, searched from several starting structures in PBEsol, corrected for its size, and set against HSE06's band edges, with the energies of the states that are stable or nearly so from a larger supercell of 128 atoms at four k-points", "program": "VASP 6.6.1 for the supercells and the alignment of the band edges, and our DFT code for the host's permittivities, gap in HSE06 and competing phases, with our own scripts for the search, the relaxations and the size correction", "known_error": "As it's run here, against 10 measured levels of interstitials (all in Si or Ge), this method was 0.08 eV off on average, or 7% of the gap (18% at worst), where guessing mid-gap is 27% off. Any that it didn't find in the gap (2) count as at its edge. That passed our mark. The tests of the method as it's run here weren't blind: the calculation, and our rules for which values count, were refined after results on those cases had been seen, though nothing was fitted to them. Formation energies were checked only for 8 interstitial 3d metals in Si, and were 0.43 eV (16%) from measured ones on average, and mostly too low.", "formation_energies": "They are VASP's, all lowered by 0.07 eV, which is our DFT code's difference from it on single points at a charge of +2, each with its own elements. That is because VASP's PAW files here are lighter."}, "values": {"host_band_gap_in_HSE06_eV": 1.57, "stable_charges": [4, 2, 0], "transition_levels": [{"charges": "+4/+2", "above_valence_band_eV": 0.03, "below_conduction_band_eV": 1.54}, {"charges": "+2/0", "above_valence_band_eV": 1.05, "below_conduction_band_eV": 0.52}], "formation_energy_with_fermi_level_at_valence_band_top_eV": {"+4": 1.16, "+3": 1.44, "+2": 1.22, "+1": 2.38, "0": 3.32, "-1": 5.12, "-2": 6.82}, "formation_energy_with_fermi_level_in_mid_gap_eV": 2.79, "growth_for_these_energies": {"favours_the_defect": "most", "chemical_potentials_from_elements_at_0_K_eV": {"Si": 0.0}, "in_equilibrium_with": ["elemental Si"]}}, "bader_charges": {"method": "Bader's partition of r²SCAN+rVV10's density in our DFT code, on VASP's structures and spins, in units of e. They are usually much smaller than formal charges.", "by_the_cell's_charge": {"+4": {"guest": 0.83, "nearest_neighbours": [{"element": "Te", "count": 4, "in_the_perfect_crystal": -0.61}]}, "+2": {"guest": 0.46, "nearest_neighbours": [{"element": "Cd", "count": 1, "mean_charge": 0.61, "in_the_perfect_crystal": 0.61}, {"element": "Te", "count": 4, "mean_charge": -0.56, "in_the_perfect_crystal": -0.61}]}, "0": {"guest": 0.22, "nearest_neighbours": [{"element": "Cd", "count": 2, "mean_charge": 0.46, "in_the_perfect_crystal": 0.61}, {"element": "Te", "count": 2, "mean_charge": -0.6, "in_the_perfect_crystal": -0.61}]}}}, "second_code": {"method": "Our DFT code repeated the stable states in r²SCAN+rVV10 as single points on VASP's structures and spins, with its own PAW files and its own energies of the elements. It then searched each for a lower electronic state, with the spin free and the atoms held. The structures, the band edges, any change in a larger supercell and any hydrogen-like estimate are taken from the first calculation, so those aren't checked.", "levels_above_valence_band": {"(+4/+2)": {"VASP_eV": 0.03, "dft_eV": 0.05, "difference_as_percent_of_the_gap": 1.0}, "(+2/0)": {"VASP_eV": 1.05, "dft_eV": 1.06, "difference_as_percent_of_the_gap": 0.8}}, "formation_energy_from_the_elements_in_mid_gap": {"VASP_eV": 2.87, "dft_eV": 2.79, "difference_as_percent": -2.6}, "search_by_charge": {"+4": "It found no state more than 0.05 eV lower.", "+2": "It found no state more than 0.05 eV lower.", "0": "It found no state more than 0.05 eV lower."}}, "g0w0": {"method": "Our DFT code ran G₀W₀ from r²SCAN, without spin–orbit coupling, on the host's own cell, with a k-mesh of 4×4×4, and on the defect's closed shells, with the supercell's 54 sites and one k-point. A closed shell's quasiparticle gives the level with the atoms held, and our own code corrects that for the cell's size, taking its charge as a point. VASP's energy of the relaxation that follows is added where an electron leaves, and subtracted where one arrives. A level that takes several electrons at once is the mean of its steps. These levels weren't converged in the cell's size or checked against measurements, and a d or f level can depend strongly on the functional from which G₀W₀ starts.", "host's_gap_eV": 1.75, "levels": {"(+2/0)": {"r²SCAN+rVV10's_level_as_percent_of_HSE06's_gap": 67, "G₀W₀'s_level_above_its_valence_band_eV": 1.21, "as_percent_of_its_gap": 69, "steps": [{"from_charge": 2, "to_charge": 1, "G₀W₀'s_level_with_the_atoms_held_eV": 1.74, "r²SCAN+rVV10's_relaxation_energy_eV": 0.54, "change_in_a_larger_supercell_eV": 0.13}, {"from_charge": 0, "to_charge": 1, "G₀W₀'s_level_with_the_atoms_held_eV": 0.69, "r²SCAN+rVV10's_relaxation_energy_eV": 0.56, "doubt": "Relaxed from its copy nearest the initial structure, the final state lies 0.21 eV higher in this supercell, so the relaxation energy is unsure by at least that difference.", "change_in_a_larger_supercell_eV": -0.16}]}}}}, "HSE06": {"method": {"name": "HSE06 supercell at one k-point, with the atoms relaxed from where r²SCAN+rVV10 left them after a search in PBEsol, and corrected for its size, with r²SCAN+rVV10's changes of energy in a larger supercell of 128 atoms at four k-points", "program": "Our DFT code, after the semilocal runs in VASP 6.6.1, with our own scripts for the search, the relaxations and the size correction", "known_error": "As it's run here, against 9 measured levels of interstitials (all in Si or Ge), this method was 0.13 eV off on average, or 12% of the gap (28% at worst), where guessing mid-gap is 26% off. Any that it didn't find in the gap (2) count as at its edge. That missed our pass mark, since it lacked over a fifth of the levels. It gave no value for 1 more. The tests of the method as it's run here weren't blind: the calculation, and our rules for which values count, were refined after results on those cases had been seen, though nothing was fitted to them."}, "values": {"host_band_gap_eV": 1.57, "stable_charges": [4, 2, 0], "transition_levels": [{"charges": "+4/+2", "above_valence_band_eV": 0.06, "below_conduction_band_eV": 1.52}, {"charges": "+2/0", "above_valence_band_eV": 1.13, "below_conduction_band_eV": 0.44}]}}, "DD-RSH-CAM": {"method": {"name": "DD-RSH-CAM supercell at one k-point, with the atoms relaxed from where r²SCAN+rVV10 left them after a search in PBEsol, and corrected for its size, with r²SCAN+rVV10's changes of energy in a larger supercell of 128 atoms at four k-points", "program": "Our DFT code, after the semilocal runs in VASP 6.6.1, with our own scripts for the search, the relaxations and the size correction", "known_error": "As it's run here, against 9 measured levels of interstitials (all in Si or Ge), this method was 0.23 eV off on average, or 20% of the gap (54% at worst), and mostly too high, where guessing mid-gap is 26% off. Any that it didn't find in the gap (2) count as at its edge. That missed our pass mark, since it lacked over a fifth of the levels. It gave no value for 1 more. The tests of the method as it's run here weren't blind: the calculation, and our rules for which values count, were refined after results on those cases had been seen, though nothing was fitted to them."}, "values": {"host_band_gap_eV": 1.96, "stable_charges": [4, 2, 0], "transition_levels": [{"charges": "+4/+2", "above_valence_band_eV": 0.24, "below_conduction_band_eV": 1.73}, {"charges": "+2/0", "above_valence_band_eV": 1.35, "below_conduction_band_eV": 0.61}]}}}, "formation_energy_from_the_elements_in_mid_gap": {"about": "The guest comes from its element at 0 K, and any atom that it replaces returns to its own, so no compound limits their chemical potentials. The Fermi level is in the middle of HSE06's gap, and each method has its own lowest charge there. The elements have r²SCAN's structures and magnetic orders in each method, but for weak moments and moves worth under 0.05 eV, and any change that r²SCAN found in a larger supercell is added in each. Unless it's noted otherwise, the r²SCAN and rev-vdW-DF2 values are VASP's, shifted by our DFT code's difference from it on single points in r²SCAN. The HSE06 value comes from the same code and supercells as its levels, with no dispersion forces. The rev-vdW-DF2 value comes from single points in VASP on r²SCAN's structures and spins, at each charge within 0.5 eV of the lowest in r²SCAN. HSE06's and rev-vdW-DF2's formation energies haven't been checked against measurements.", "r²SCAN+rVV10": {"program": "VASP, shifted towards our DFT code", "charge": 2, "energy_eV": 2.79}, "HSE06": {"program": "our DFT code", "charge": 2, "energy_eV": 2.88, "by_charge_with_fermi_level_at_valence_band_top_eV": {"+4": 1.18, "+2": 1.3, "0": 3.57}}, "rev-vdW-DF2": {"program": "VASP, shifted towards our DFT code", "charge": 2, "energy_eV": 2.41}, "agreement": {"on_the_sign": "they agree", "spread_eV": 0.47, "spread_as_percent_of_the_mean_size": 17}}, "explaining_quantities": {"about": "These are for the first supercell, and the charges that came out stable, except those whose energy is only an estimate. Each functional relaxes from the last one's structure, and stops once it's predicted to gain under 8 meV more (16 in r²SCAN, after its first step), so distances may be a few hundredths of an Å off its own minimum, or still the last one's. One k-point can split bonds that should be equal, by as much as 6% for a soft centre in a narrow gap, and so a splitting of that size doesn't show a real distortion. A guest's move off its site may be false too. Orbitals are Kohn–Sham ones at the supercell's one k-point, which misses the band edges, and count from that functional's own valence-band top with no correction for the cell's charge, so they aren't transition levels. The nearest atoms needn't all be bonded.", "host_band_edges_on_r²SCAN+rVV10's_structure_with_the_mean_potentials_aligned": {"r²SCAN+rVV10": {"valence_band_top_eV": 0.0, "conduction_band_bottom_eV": 1.17}, "HSE06": {"valence_band_top_eV": -0.25, "conduction_band_bottom_eV": 1.32}}, "host_static_permittivity_in_r²SCAN_principal_values": [10.4, 10.4, 10.4], "r²SCAN+rVV10": {"moments_and_shares": "within VASP's atomic spheres", "by_charge": {"+4": {"no_atom_moved_in_this_functional": true, "nearest_atoms_Å": {"Te": [2.57, 2.58, 2.61, 2.61]}, "largest_move_of_a_host_atom_Å": 3.47, "the_cell's_moment_μB": 0, "highest_filled_orbital": {"eV": -0.15, "percent_on_the_guest": 0}, "lowest_empty_orbital": {"eV": 1.05}}, "+2": {"no_atom_moved_in_this_functional": true, "nearest_atoms_Å": {"Te": [2.78, 2.79, 2.8, 2.81], "Cd": [3.36, 3.4, 3.4, 3.4, 3.42, 3.46]}, "largest_move_of_a_host_atom_Å": 0.17, "the_cell's_moment_μB": 0, "highest_filled_orbital": {"eV": -0.14, "percent_on_the_guest": 0}, "lowest_empty_orbital": {"eV": 1.57, "percent_on_the_guest": 27}}, "0": {"nearest_atoms_Å": {"Cd": [2.45, 2.64], "Te": [2.6, 2.69]}, "largest_move_of_a_host_atom_Å": 1.31, "the_cell's_moment_μB": 0, "highest_filled_orbital": {"percent_on_the_guest": 20}, "lowest_empty_orbital": {"eV": 2.03, "percent_on_the_guest": 7}}}}, "HSE06": {"moments_and_shares": "Hirshfeld's and Voronoi's, in our DFT code", "by_charge": {"+4": {"nearest_atoms_Å": {"Te": [2.54, 2.54, 2.58, 2.58]}, "largest_move_of_a_host_atom_Å": 3.46, "the_cell's_moment_μB": 0, "highest_filled_orbital": {"eV": -0.19, "percent_on_the_guest": 0}, "lowest_empty_orbital": {"eV": 1.65, "percent_on_the_guest": 17}}, "+2": {"no_atom_moved_in_this_functional": true, "nearest_atoms_Å": {"Te": [2.78, 2.79, 2.8, 2.81], "Cd": [3.36, 3.4, 3.4, 3.4, 3.42, 3.46]}, "largest_move_of_a_host_atom_Å": 0.17, "the_cell's_moment_μB": 0, "highest_filled_orbital": {"eV": -0.16, "percent_on_the_guest": 14}, "lowest_empty_orbital": {"eV": 2.01, "percent_on_the_guest": 29}}, "0": {"nearest_atoms_Å": {"Cd": [2.46, 2.65], "Te": [2.58, 2.68]}, "largest_move_of_a_host_atom_Å": 1.33, "the_cell's_moment_μB": 0, "highest_filled_orbital": {"eV": 0.66, "percent_on_the_guest": 26}, "lowest_empty_orbital": {"eV": 2.49, "percent_on_the_guest": 7}}}}, "DD-RSH-CAM": {"moments_and_shares": "Hirshfeld's and Voronoi's, in our DFT code", "by_charge": {"+4": {"nearest_atoms_Å": {"Te": [2.53, 2.53, 2.57, 2.57]}, "largest_move_of_a_host_atom_Å": 3.46, "the_cell's_moment_μB": 0, "highest_filled_orbital": {"eV": -0.2, "percent_on_the_guest": 0}, "lowest_empty_orbital": {"eV": 1.94, "percent_on_the_guest": 17}}, "+2": {"nearest_atoms_Å": {"Te": [2.78, 2.78, 2.79, 2.8], "Cd": [3.38, 3.41, 3.42, 3.42, 3.43]}, "largest_move_of_a_host_atom_Å": 0.18, "the_cell's_moment_μB": 0, "highest_filled_orbital": {"eV": -0.1, "percent_on_the_guest": 15}, "lowest_empty_orbital": {"eV": 2.35, "percent_on_the_guest": 30}}, "0": {"nearest_atoms_Å": {"Cd": [2.47, 2.66], "Te": [2.58, 2.67]}, "largest_move_of_a_host_atom_Å": 1.35, "the_cell's_moment_μB": 0, "highest_filled_orbital": {"percent_on_the_guest": 27}, "lowest_empty_orbital": {"eV": 2.86, "percent_on_the_guest": 8}}}}}, "structure": {"host": {"relaxed_in": "r²SCAN+rVV10", "relaxed_by": "our DFT code", "cell": {"a": 6.517}, "sites": [["Cd", "4a", 0, 0, 0], ["Te", "4c", 0.25, 0.25, 0.25]], "starting_structure": "a measured one from the Crystallography Open Database"}, "defect_in_r²SCAN+rVV10": {"supercell_vectors_Å": [[9.775, 0.0, -9.775], [0.0, 9.775, -9.775], [9.775, 9.775, 0.0]], "the_16_nearest_atoms_from_the_guest_by_charge_Å": {"+4": [["Te", 1.5, 1.47, 1.49], ["Te", -1.49, 1.47, -1.5], ["Te", -1.48, -1.55, 1.48], ["Te", 1.48, -1.56, -1.48], ["Cd", -0.01, -3.55, 0.01], ["Cd", -3.26, 3.23, 0.08], ["Cd", 3.26, 3.24, -0.08], ["Cd", 0.09, 3.24, -3.27], ["Cd", -0.08, 3.24, 3.27], ["Cd", -3.25, -0.06, -3.26], ["Cd", 3.27, -0.06, 3.27], ["Cd", -0.12, -3.37, -3.42], ["Cd", -3.42, -3.38, -0.13], ["Cd", 0.14, -3.38, 3.43], ["Cd", 3.44, -3.38, 0.13], ["Cd", 3.42, 0.08, -3.42]], "+2": [["Te", -1.64, 1.56, 1.61], ["Te", 1.62, 1.55, -1.65], ["Te", 1.59, -1.67, 1.59], ["Te", -1.59, -1.68, -1.6], ["Cd", 0.0, 3.36, -0.02], ["Cd", 0.0, -0.03, 3.4], ["Cd", -3.4, -0.05, -0.01], ["Cd", 3.4, -0.03, -0.02], ["Cd", 0.0, -0.06, -3.42], ["Cd", 0.0, -3.46, 0.01], ["Te", 1.65, 4.85, 1.64], ["Te", -1.66, 4.85, -1.67], ["Te", 4.9, 1.61, 1.64], ["Te", 1.65, 1.61, 4.9], ["Te", -4.9, 1.6, -1.66], ["Te", -1.65, 1.6, -4.91]], "0": [["Cd", -0.69, 0.89, -2.18], ["Te", -2.18, -0.71, 1.23], ["Cd", 2.06, -1.6, -0.46], ["Te", 1.04, 2.37, 0.76], ["Te", 1.52, -0.75, -3.13], ["Cd", -0.42, -2.44, 2.62], ["Cd", 2.85, 0.95, 2.42], ["Te", 1.11, -3.95, 0.8], ["Cd", -3.65, -2.2, -0.72], ["Te", 1.22, -0.69, 4.09], ["Te", 4.43, -0.67, 0.74], ["Cd", -3.77, 1.24, 2.5], ["Te", -2.34, 2.9, -2.85], ["Cd", -0.53, 4.13, 2.33], ["Te", -2.0, -3.76, -2.42], ["Cd", -0.44, -2.35, -4.33]]}}}, "notes": {"on all the methods": ["Charges from +4 to −2 were calculated, in a supercell of 54 atoms whose images lie 13.8 Å apart. There, at one mean-value k-point, away from Γ, VASP relaxed 238 defect structures with PBEsol, and then, with r²SCAN+rVV10, the best at each charge that the defect held. A relaxation stops, often at its first step in the second functional, once it is predicted to gain under 4 meV more in the first or 8 meV in the second (16 after its first step), and that gain is counted. One that runs out of steps may have up to 50 meV left. The size correction (after Kumagai and Oba) uses a static permittivity of 10.4. Of the structures in PBEsol, 168 began from random places, at charges of +4, +3, +2, +1, 0, −1 and −2, and 44 of these came to no usable end. An earlier best structure at each such charge was also relaxed further in PBEsol, towards a tolerance of 0.2 meV. Where PBEsol left other forms near the best there, the lowest few were relaxed in r²SCAN+rVV10 too. Last, twelve in PBEsol began from the best structure of a nearby charge. That stage, with its finds carried to nearby charges, lowered the first supercell's own state by 0.06 eV at +1 and 0.16 eV at 0.", "That near the valence-band top, and at so high a charge, (+4/+2) may not lie in the gap at all, given the error of the correction for the cell's size.", "Only its likeliest places and some random ones were calculated, so a lower one may have been missed.", "A guest that takes a host atom's site, and leaves that atom between the others, can count as this defect too, but the search often misses such forms. The values aren't compared with those of the two as separate defects, which may cost less.", "At a charge of +4 it has in effect taken one Cd's site in the first supercell, so the atom without a site is the host's.", "Only the nearest neighbours are listed, so longer bonds may be left out.", "Every value leaves out spin–orbit coupling, which in r²SCAN+rVV10 narrows the host's gap by 0.26 eV (22%).", "The host was relaxed with its symmetry kept. On a coarser k-mesh that both codes took, VASP's gap with the supercell's PAW files differs from our DFT code's in HSE06 by −0.092 eV (−5.8%), and in DD-RSH-CAM by −0.060 eV (−3.1%). The conduction-band bottom is set by our DFT code's gap, so depths below it from VASP's cells would change by as much against VASP's own.", "DD-RSH-CAM's share of exact exchange comes from the electronic permittivity in r²SCAN, and wasn't made self-consistent. Fitted to the screening in the random-phase approximation on r²SCAN's bands, its inverse range is 1.14 Å⁻¹.", "The search can still miss a lower structure. In 91 settled defects of a random sample, twelve further random starting structures at each charge that they held lowered the least energy at some Fermi level by over 0.1 eV in 11, in r²SCAN's first supercell. The median of those falls was 0.4 eV (17% of the gap), and the largest 1.9 eV. Counting unstable charges too, 27 of 424 states fell by over 0.1 eV. This record's search had one more round than was tested there, and how often that still misses a structure wasn't measured.", "At a charge of +1 and 0, the search's last stage replaced its earlier state, for a gain of under 0.5 eV. That earlier state could still be the lower in a larger supercell or a hybrid.", "To scale any error here, 0.1 eV is 6.3% of this crystal's gap in HSE06. The tests and other runs of ours that the methods' notes cite mostly used earlier builds of the programs."], "on r²SCAN+rVV10": ["Aligned by the mean electrostatic potential, HSE06's valence-band top lies 0.25 eV below r²SCAN+rVV10's, and its conduction-band bottom 0.15 eV above r²SCAN+rVV10's, whose gap is 1.17 eV with the supercell's settings. Unless it is said below, a deep level stays put while those edges move, so its depth changes by that edge's shift.", "With r²SCAN+rVV10, VASP also relaxed the states that are stable or nearly so in a larger supercell, of 128 atoms whose images lie 18.4 Å apart, and corrected them likewise. That changed their energies by −0.04 eV at +4, +0.01 eV at +3, +0.04 eV at +2, +0.17 eV at +1, +0.01 eV at 0, +0.14 eV at −1 and +0.24 eV at −2. In that cell they and the perfect crystal were last relaxed with four k-points in place of one, which by itself changed their energies by up to 0.12 eV. The results include those changes, while the structures and the relaxation that follows a capture are the first cell's. Any other charge takes the change of the nearest one that was repeated. Counting from the valence-band top, the first cell alone gave (+2/+1) at 1.03 eV; (+1/0) at 1.10 eV.", "The level (+4/+2) takes more than one electron at once (negative U), and there the charge +3 lies 0.25 eV higher. The level (+2/0) takes more than one electron at once (negative U), and there the charge +1 lies 0.11 eV higher. No negative state was found to be stable in the gap (though the crossing (0/−1) lies only 0.22 eV inside the conduction band).", "At a charge of +2, it has 4 Te at 2.78 to 2.81 Å and 1 Cd at 3.36 Å. At a charge of +4, it has 4 Te at 2.57 to 2.61 Å, and one Cd atom has moved 3.5 Å away from it. At a charge of 0, it has 2 Cd at 2.45 to 2.64 Å and 2 Te at 2.60 to 2.69 Å, and 2 Cd atoms have moved 1.1 to 1.3 Å off their sites.", "At a charge of −2 it or the atoms near it can rearrange, but the best such structure that was found misses being stable by 0.35 eV where it comes nearest: it has 3 Cd at 2.47 to 2.51 Å and 1 Te at 2.55 Å, and one Te atom has moved 2.1 Å away from it.", "At a charge of 0 the defect can capture a hole from the valence-band top, which frees 0.94 eV. Its luminescence isn't settled, since too much of its relaxation depends on how the final state lies in the supercell. The atoms then move, by 20.6 amu^½ Å in mass-weighted distance. Any error in HSE06's gap passes into these energies. The two charges' structures weren't found in matching places and orientations, and copies that are alike in the crystal can differ in energy in this supercell at its one k-point. So the final state was relaxed again from its copy nearest the initial structure, and ended 0.21 eV higher. This capture is at the level (+1/0), 0.94 eV above the valence-band top and 0.63 eV below the conduction-band bottom. That isn't among the levels above, since the state at a charge of +1 misses being stable by 0.11 eV where it comes nearest. In that state, with one unpaired electron and 46% of the atoms' spin on one Si, it has 3 Te at 2.78 to 2.86 Å and 4 Cd at 2.98 to 3.08 Å.", "The size correction reaches 2.5 eV in the first supercell, so the energy at a charge of +4 is less sure. The level (+4/+2) lies inside r²SCAN's own valence band, and would leave the gap if it moved with that edge to HSE06's.", "The chemical potentials rest on energies at 0 K in r²SCAN+rVV10, by our DFT code, of the elements, the host and any competing phases, each relaxed within its symmetry and searched for lower magnetic states in small cells. Those phases were picked from lists of known and predicted crystals by earlier calculations and learned potentials' estimates, so one may have been missed. Unmeasured cells that seem to be only the host with a little of the guest weren't counted."], "on HSE06": ["Our DFT code then relaxed the perfect cell and seven of the defect's structures in HSE06, on the same lattice but without dispersion forces. The perfect cell's atoms hardly moved. The valence-band top is the perfect cell's highest level, moved by HSE06's step from its k-point to the true top, and the gap of 1.6 eV is HSE06's by our DFT code.", "At each structure's end our DFT code searched for a lower electronic state, with the net spin free. The atoms were held in that search, so it can miss a state that is lower only once they have moved. For the states that count it found none more than 0.03 eV lower.", "With r²SCAN+rVV10, VASP also relaxed the states that are stable or nearly so in a larger supercell, of 128 atoms whose images lie 18.4 Å apart, and corrected them likewise. That changed their energies by −0.04 eV at +4, +0.01 eV at +3, +0.04 eV at +2, +0.17 eV at +1, +0.01 eV at 0, +0.14 eV at −1 and +0.24 eV at −2. In that cell they and the perfect crystal were last relaxed with four k-points in place of one, which by itself changed their energies by up to 0.12 eV. HSE06 wasn't run in that cell, and its energies at those charges are given the same changes. Any other charge takes the change of the nearest one that was repeated.", "As the Fermi level rises through the gap, the defect's charge goes from +4 to +2, then 0. (+4/+2) lies 0.06 eV above the valence-band top and 1.52 eV below the conduction-band bottom. It takes more than one electron at once (negative U), and there the charge +3 lies 0.36 eV higher. (+2/0) lies 1.13 eV above the valence-band top and 0.44 eV below the conduction-band bottom. It takes more than one electron at once (negative U), and there the charge +1 lies 0.16 eV higher. No negative state was found to be stable in the gap (though the crossing (0/−1) lies only 0.30 eV inside the conduction band).", "Counting from the valence-band top, the study from r²SCAN+rVV10's energies, in the same gap, has (+4/+2) at 0.03 eV; (+2/0) at 1.05 eV.", "At a charge of +2, it has 4 Te at 2.78 to 2.81 Å and 1 Cd at 3.36 Å. At a charge of +4, it has 4 Te at 2.54 to 2.58 Å, and one Cd atom has moved 3.5 Å away from it. At a charge of 0, it has 2 Cd at 2.46 to 2.65 Å and 2 Te at 2.58 to 2.68 Å, and 2 Cd atoms have moved 1.1 to 1.3 Å off their sites.", "At a charge of −2 it can rearrange, but the best such structure that was found misses being stable by 0.56 eV where it comes nearest: it has 3 Cd at 2.48 to 2.52 Å and 1 Te at 2.55 Å, and one Te atom has moved 2.1 Å away from it.", "The defect's own relaxation in HSE06 gained 0.02 eV at +4, 0.01 eV at +3, 0.00 eV at +2, 0.01 eV at +1, 0.01 eV at 0, 0.02 eV at −1 and 0.02 eV at −2.", "The following capture's numbers are only for information, and aren't settled, since one of its two states isn't counted as stable. At a charge of 0 the defect can capture a hole from the valence-band top, which frees 0.97 eV. Its luminescence isn't settled, since too much of its relaxation depends on how the final state lies in the supercell, so these numbers are only for information. The atoms then move, by 20.6 amu^½ Å in mass-weighted distance, and give 0.64 eV to phonons, so the emission peaks at 0.33 eV. Of that relaxation, 0.10 eV is the correction for the cell's size, mostly for the ions' polarisation beyond it. The motion and its forces are only those within the cell. By the forces that set off that motion, the phonons' mean energy is 16 meV, and so the Huang–Rhys factor is 40. That makes the band 0.24 eV wide at half its height in the cold, and 0.43 eV at 300 K. The two states' parabolas cross 0.04 eV up, which is the classical barrier to capture without light. Any error in HSE06's gap passes into these energies. The two charges' structures weren't found in matching places and orientations, and copies that are alike in the crystal can differ in energy in this supercell at its one k-point. So the final state was relaxed again from its copy nearest the initial structure, and ended 0.21 eV higher. The relaxation above is to the state as first found, and is unsure by at least that difference, which is 33% of it. This capture is at the level (+1/0), 0.97 eV above the valence-band top and 0.61 eV below the conduction-band bottom. That isn't among the levels above, since the state at a charge of +1 misses being stable by 0.16 eV where it comes nearest. In that state, with one unpaired electron and 42% of the atoms' spin on one Si, it has 3 Te at 2.76 to 2.85 Å and 4 Cd at 2.99 to 3.09 Å."], "on DD-RSH-CAM": ["Our DFT code then relaxed the perfect cell and seven of the defect's structures in DD-RSH-CAM, on the same lattice but without dispersion forces. The perfect cell's atoms hardly moved. The valence-band top is the perfect cell's highest level, moved by DD-RSH-CAM's step from its k-point to the true top, and the gap of 2.0 eV is DD-RSH-CAM's by our DFT code. DD-RSH-CAM's share of exact exchange falls from 100% at short range to 13% at long range, which is the inverse of the crystal's electronic permittivity, and is half way between at 0.4 Å.", "At each structure's end our DFT code searched for a lower electronic state, with the net spin free. The atoms were held in that search, so it can miss a state that is lower only once they have moved. For the states that count it found none more than 0.03 eV lower.", "With r²SCAN+rVV10, VASP also relaxed the states that are stable or nearly so in a larger supercell, of 128 atoms whose images lie 18.4 Å apart, and corrected them likewise. That changed their energies by −0.04 eV at +4, +0.01 eV at +3, +0.04 eV at +2, +0.17 eV at +1, +0.01 eV at 0, +0.14 eV at −1 and +0.24 eV at −2. In that cell they and the perfect crystal were last relaxed with four k-points in place of one, which by itself changed their energies by up to 0.12 eV. DD-RSH-CAM wasn't run in that cell, and its energies at those charges are given the same changes. Any other charge takes the change of the nearest one that was repeated.", "As the Fermi level rises through the gap, the defect's charge goes from +4 to +2, then 0. (+4/+2) lies 0.24 eV above the valence-band top and 1.73 eV below the conduction-band bottom. It takes more than one electron at once (negative U), and there the charge +3 lies 0.33 eV higher. (+2/0) lies 1.35 eV above the valence-band top and 0.61 eV below the conduction-band bottom. It takes more than one electron at once (negative U), and there the charge +1 lies 0.12 eV higher. No negative state was found to be stable in the gap (though the crossing (0/−1) lies only 0.13 eV inside the conduction band).", "Counting from the valence-band top, the study from r²SCAN+rVV10's energies, in HSE06's gap of 1.6 eV, has (+4/+2) at 0.03 eV; (+2/0) at 1.05 eV. That puts (+4/+2) 1.54 eV and (+2/0) 0.53 eV below HSE06's conduction-band bottom.", "At a charge of +2, it has 4 Te at 2.79 Å and 1 Cd at 3.38 Å. At a charge of +4, it has 4 Te at 2.53 to 2.57 Å, and one Cd atom has moved 3.5 Å away from it. At a charge of 0, it has 2 Cd at 2.47 to 2.66 Å and 2 Te at 2.58 to 2.67 Å, and 2 Cd atoms have moved 1.1 to 1.3 Å off their sites.", "At a charge of −2 it can rearrange, but the best such structure that was found misses being stable by 0.17 eV where it comes nearest: it has 3 Cd at 2.49 to 2.53 Å and 1 Te at 2.55 Å, and one Te atom has moved 2.1 Å away from it.", "The defect's own relaxation in DD-RSH-CAM gained 0.03 eV at +4, 0.02 eV at +3, 0.01 eV at +2, 0.01 eV at +1, 0.01 eV at 0, 0.02 eV at −1 and 0.02 eV at −2.", "The following capture's numbers are only for information, and aren't settled, since one of its two states isn't counted as stable. At a charge of 0 the defect can capture a hole from the valence-band top, which frees 1.23 eV. The atoms then move, by 20.6 amu^½ Å in mass-weighted distance, and give 0.49 eV to phonons, so the emission peaks at 0.75 eV. Of that relaxation, 0.10 eV is the correction for the cell's size, mostly for the ions' polarisation beyond it. The motion and its forces are only those within the cell. By the forces that set off that motion, the phonons' mean energy is 19 meV, and so the Huang–Rhys factor is 25. That makes the band 0.23 eV wide at half its height in the cold, and 0.38 eV at 300 K. The two states' parabolas cross 0.29 eV up, which is the classical barrier to capture without light. Any error in DD-RSH-CAM's gap passes into these energies. The two charges' structures weren't found in matching places and orientations, and copies that are alike in the crystal can differ in energy in this supercell at its one k-point. So the final state was relaxed again from its copy nearest the initial structure, and ended 0.21 eV higher. The forces lead towards that copy, so the relaxation and distance above are to it. This capture is at the level (+1/0), 1.23 eV above the valence-band top and 0.73 eV below the conduction-band bottom. That isn't among the levels above, since the state at a charge of +1 misses being stable by 0.12 eV where it comes nearest. In that state, with one unpaired electron and 42% of the atoms' spin on one Si, it has 3 Te at 2.75 to 2.84 Å and 4 Cd at 3.00 to 3.09 Å."]}, "run_times": ["HSE06 single point, with a search for lower states, in our DFT code, 2 runs (54 to 55 atoms): 442 to 464 s each on 8 vCPUs (AMD EPYC, Intel Xeon).", "HSE06 relaxation, with a search for lower states, in our DFT code, 9 runs (54 to 55 atoms): 151 to 1,054 s each on 8 vCPUs (AMD EPYC, Intel Xeon).", "HSE06 band edges of the host in our DFT code (2 atoms): 4 s on 16 vCPUs (AMD EPYC).", "DD-RSH-CAM single point, with a search for lower states, in our DFT code, 2 runs (54 to 55 atoms): 430 to 529 s each on 8 vCPUs (AMD EPYC).", "DD-RSH-CAM relaxation, with a search for lower states, in our DFT code, 9 runs (54 to 55 atoms): 184 to 1,932 s each on 8 vCPUs (AMD EPYC, Intel Xeon).", "DD-RSH-CAM band edges of the host in our DFT code (2 atoms): 7 s on 16 vCPUs (AMD EPYC).", "HSE06 single point of a reference in our DFT code (2 atoms): 7 s on 8 vCPUs (AMD EPYC).", "r²SCAN+rVV10 single point, with a search for lower states, in our DFT code, 4 runs (54 to 55 atoms): 55 to 181 s each on 8 vCPUs (AMD EPYC, Intel Xeon).", "r²SCAN+rVV10 single point of a reference in our DFT code (2 atoms): 3 s on 8 vCPUs (AMD EPYC).", "G₀W₀ of the host in our DFT code (2 atoms): 11 s on 16 vCPUs (AMD EPYC).", "G₀W₀ of a doped supercell in our DFT code, 2 runs (55 atoms): 118 to 605 s each on 16 vCPUs (AMD EPYC, Intel Xeon)."]}